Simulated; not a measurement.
{"formula": "AgInSn", "space_group": "P1", "property": "Mössbauer parameters", "of": {"nucleus": "119Sn"}, "method": {"name": "r²SCAN", "program": "dft", "known_error": "In our tests its isomer shifts missed 27 measured ones by 0.12 mm/s on average, and its splittings were typically a quarter off, and too large for tin(II)."}, "notes": ["The parameters are for atoms at rest. Velocities are for the γ ray of 23.87 keV. The splitting has the sign of eQVzz, for the excited level's tabulated quadrupole moment Q of −132 mb (Stone, IAEA, INDC(NDS)-0833, 2021). A site's number counts its element's sites in the structure's order.", "The isomer shift is against CaSnO₃ or SnO₂, from the density at the nucleus by a straight line that is fitted to the measured shifts of 27 sites. How well it ranks similar crystals hasn't been tested.", "Spin–orbit coupling is left out, which can move the gradients at and beside In and Sn. In our tests it moved some heavy elements' by next to nothing, and Bi's in Bi₂Se₃ by over half.", "The remaining notes are on the crystal's structure and ground state.", "r²SCAN puts grey tin, the reference for Sn, about 0.1 eV per atom too far below white tin, the metal (against the real difference in Mehl et al., arXiv:2010.07168). So a metal's formation energy can be about 0.1 eV too high for each Sn atom, as our fit to measured intermetallics also finds, with a wide scatter. That changes its energy above the hull only where elemental Sn is a competing phase."], "values": {"sites": {"Sn1": {"isomer_shift_mm_per_s": 2.72, "quadrupole_splitting_mm_per_s": -1.0, "Vzz_1e21_V_per_m2": 11.6, "asymmetry": 0.49, "Vzz_axis": "at 87° to its shortest bond (to Ag)"}, "Sn2": {"isomer_shift_mm_per_s": 2.46, "quadrupole_splitting_mm_per_s": -0.36, "Vzz_1e21_V_per_m2": 4.17, "asymmetry": 0.41, "Vzz_axis": "at 54° to its shortest bond (to Ag)"}}, "mean_isomer_shift_mm_per_s": 2.59}, "structure": {"cell": {"a": 4.403, "b": 5.326, "c": 7.125, "alpha": 78.39, "beta": 72.03, "gamma": 65.83}, "sites": [["Ag", "1a", 0, 0, 0], ["Ag", "1a", 0.3001, 0.7628, 0.6355], ["In", "1a", 0.321, 0.1036, 0.2551], ["In", "1a", 0.5605, 0.1805, 0.6971], ["Sn", "1a", 0.7372, 0.5927, 0.9328], ["Sn", "1a", 0.975, 0.6673, 0.38]], "relaxed_in": "r²SCAN", "starting_structure": "a calculated one from the Alexandria database"}, "ground_state": {"method": "r²SCAN", "program": "dft", "energy_above_hull_meV_per_atom": 96, "magnetic_order": "none"}, "notes_on_the_results": {"notes": ["By Löwdin's projections, Sn1's valence shell holds 1.66 s and 2.52 p electrons, of which the p orbital along the axis of Vzz holds 0.72 electrons, and the two across it 0.90 each on average; Sn2's valence shell holds 1.53 s and 2.61 p electrons, of which the p orbital along the axis of Vzz holds 0.87 electrons, and the two across it 0.87 each on average. These counts move charge from anions to cations, so they compare only between sites with like neighbours, and to about 0.03 electron. In our tests an imbalance of under 0.2 electron followed the gradient poorly. In a few test crystals an s electron was worth about +3.6 mm/s of shift, and a p electron −0.4.", "The remaining notes are on the crystal's structure and ground state.", "The crystal's structure is within 0.1 Å of space group Cm.", "Another structure of this formula, one from Alexandria in space group Ima2, lies 7 meV per atom below the crystal."]}, "run_times": {"this_property": ["r²SCAN single point with electric field gradients, 2 runs (6 atoms): 45 s (1,440 k-points) and 79 s (3,040 k-points) on 16 vCPUs (Intel Xeon).", "r²SCAN single point (6 atoms, 660 k-points): 36 s on 16 vCPUs (Intel Xeon).", "Together these used 43 vCPU-minutes."]}}